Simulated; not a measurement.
{"formula": "Al6C3N2", "space_group": "R-3m", "property": "point defect", "of": {"defect": "B on C's site", "site": ["C", "3a", 0, 0, 0]}, "method": {"name": "r²SCAN supercell at one k-point, searched from several starting structures in PBEsol, relaxed in VASP, given its energies by single points in our DFT code, corrected for its size, and set against HSE06's band edges", "program": "VASP 6.6.1 for the supercells' structures, with our DFT code for their energies, our DFT code for the band edges and the permittivity, and pydefect 0.10.1 for the correction", "known_error": "Twenty-four acceptors' levels were 0.26 eV from measured ones on average, and mostly too deep; formation energies were 0.5 eV off for Schottky and Frenkel pairs, nearly all in halides, and a like calculation of neutral oxygen vacancies was 0.8 eV off; those tests had no host whose gap r²SCAN closes. All those tests but the oxygen vacancies' had VASP's energies for the supercells, and not our DFT code's. The cells weren't relaxed again in our DFT code, which would usually change the energies only slightly."}, "caution": "Some of these results are doubtful; see the notes after them.", "structure": {"cell": {"a": 3.257, "c": 40.257}, "sites": [["Al", "6c", 0, 0, 0.0873], ["Al", "6c", 0, 0, 0.1893], ["Al", "6c", 0, 0, 0.3087], ["C", "3a", 0, 0, 0], ["C", "6c", 0, 0, 0.1349], ["N", "6c", 0, 0, 0.2636]], "relaxed_in": "r²SCAN", "starting_structure": "a measured one from the Crystallography Open Database"}, "values": {"host_band_gap_eV": 0.41, "stable_charges": [0, -1], "transition_levels": [{"charges": "0/-1", "above_valence_band_eV": 0.16, "below_conduction_band_eV": 0.25, "kind": "shallow acceptor"}], "formation_energy_with_fermi_level_at_valence_band_top_eV": {"0": -0.28, "-1": -0.12}, "formation_energy_with_fermi_level_in_mid_gap_eV": -0.33, "growth_for_these_energies": {"favours_the_defect": "most", "chemical_potentials_from_elements_at_0_K_eV": {"B": -0.17, "C": -0.28}, "in_equilibrium_with": ["the phases into which the crystal would decompose, in its place", "solid AlN from the Materials Project", "solid Al₃BC from our own calculations", "solid Al₃BC₃ from the Materials Project"]}}, "ground_state": {"method": "r²SCAN", "program": "our DFT code", "energy_above_hull_meV_per_atom": 101, "magnetic_order": "none"}, "notes_on_the_results": {"notes": ["Its formation energy is below zero at every Fermi level, so either the crystal takes up this defect in bulk, or a competing phase that would limit it isn't listed.", "Charges from +1 to −1 were calculated, in a supercell of 99 atoms whose images lie 9.8 Å apart. There, at one mean-value k-point, away from Γ, VASP relaxed seven defect structures with PBEsol, and then, with r²SCAN, the best at each charge that the defect held. A relaxation stops, often at its first step in the second functional, once it is predicted to gain under 4 meV more in the first or 8 meV in the second, and that gain is counted. One that runs out of steps may have up to 50 meV left. The size correction (after Kumagai and Oba) uses a static permittivity of 12.2 to 13.2 by axis, from our DFT code's perturbation theory with r²SCAN. That functional gives this crystal next to no gap, so the permittivity is a rough one, from a coarse k-mesh that avoids the points of high symmetry, and with the response to a field in HSE06. Of two sites it is on the one that is lowest at a charge of −1, by 3.37 eV in PBEsol. Its other charges were started only there, and on another site its levels may differ.", "Aligned by the mean electrostatic potential, HSE06's valence-band top lies 0.47 eV below r²SCAN's, and its conduction-band bottom 0.08 eV below r²SCAN's, whose gap is 0.02 eV with the supercell's settings. Since its bands meet or nearly do, r²SCAN's edges needn't be the same states as HSE06's, so whatever rests on them is rough. Unless it is said below, a deep level stays put while those edges move, so its depth changes by that edge's shift.", "The formation energies and levels are from single points in our DFT code with r²SCAN, at the same k-point, on the structures that VASP relaxed: the perfect cell's and the defect's at a charge of −1. The elements' energies are our DFT code's too, as the chemical potentials are. The structures, the spins, the orbitals that decide which states count and the band masses are VASP's. So are r²SCAN's own gap and band edges above.", "The level (0/−1) is shallow: no deeper state of its hole was found by a search that began in PBEsol, and a hydrogen-like model with a calculated band mass of 1.9 free-electron masses binds it by roughly 0.16 eV.", "At a charge of −1, it has 6 Al at 2.12 Å, where C had 6 Al at 2.13 Å.", "These energies put the crystal 101 meV per atom above its competing phases of other formulas, so it is taken as level with them, which narrows the chemical potentials' range or fixes them.", "N₂ is taken as no richer than at 1000 K and 1 bar, and all else is at 0 K. No growth is in equilibrium with so unstable a crystal. Its own atoms' chemical potentials are on average 0.10 eV higher than those that are used, and one element's may be several times that, which would shift the formation energies, but not the levels.", "With so narrow a gap in r²SCAN the bands are far from parabolic, so the band mass is rough, and so is a shallow level's depth. Only the nearest neighbours are listed, so longer bonds may be left out.", "The remaining notes are on the crystal's structure and ground state.", "The ground state's bands, in r²SCAN, touch or overlap only slightly, and that functional can close a real gap."]}, "run_times": {"this_property": ["Our DFT code, r²SCAN single point, 3 runs: from 5 s (11 atoms, 100 k-points) to 53 s (99 atoms, 1 k-point, charged cell) on 4 vCPUs, summing to 84 s.", "Our DFT code, HSE06 single point (11 atoms, 128 k-points): 14 s on 16 vCPUs (AMD EPYC).", "Our DFT code, r²SCAN single point with band energies (11 atoms, 196 k-points, bands at 4 k-points): 6 s on 4 vCPUs (AMD EPYC).", "Our DFT code, r²SCAN DFPT permittivity and Born charges with their ground state (11 atoms, 100 k-points): 41 s on 16 vCPUs (AMD EPYC).", "Our DFT code, HSE06 DFPT permittivity and Born charges with their ground state (11 atoms, 100 k-points): 31 min on 16 vCPUs (AMD EPYC).", "Our DFT code, r²SCAN DFPT Γ-point phonons with their ground state (11 atoms, 100 k-points): 2.1 min on 16 vCPUs (AMD EPYC).", "pydefect, finite-size charge corrections, 6 runs: 2 to 3 s each on 4 vCPUs (AMD EPYC), summing to 14 s.", "Its runs, timed or not, include those on the perfect crystal, and any on an element, but not those behind its hull of competing phases."]}}